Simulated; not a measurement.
{"material": "amorphous H₄₂C₂₃N₁₈Si₁₇ at 2.080 g/cm³", "nominal_atomic_percent": {"C": 23.0, "H": 42.0, "N": 18.0, "Si": 17.0}, "how_its_cells_were_made": "Learned potentials (NEPs) cooled 6 melts of about 141 atoms (starting temperature 3800 to 4000 K) at 8.2 to 35 K/ps, at the stated density. Of several coolings of each, the amorphous one of lowest energy was annealed by the learned potential PET-MAD. The amorphous ones were 6 from NEP89. VASP, in r²SCAN+rVV10 without spin, then relaxed each glass's atoms at 0 K. Springs hindered gas molecules from forming while it was hot. The density is an input. So fast a quench leaves far more dangling bonds than a real film has, and the composition may really crystallise or unmix.", "remarks": ["Some of these results are doubtful; see the notes after them."], "cells": 6, "density": {"method": "It's an input.", "g_per_cm3": 2.08}, "pressure": {"method": "The static pressure at that density, in r²SCAN+rVV10 by our DFT code.", "known_error": "It was within 1.5 GPa of VASP's in 19 films. It depends on the quench, and isn't a prediction of a deposited film's stress.", "gpa": 1.3}, "thermal_conductivity": {"method": "Calculated by the harmonic theory of Allen and Feldman, in r²SCAN+rVV10 without spin, by our plane-wave PAW DFT code. That relaxed each cell's atoms again at its volume, to 0.003 eV/Å, and found its force constants by perturbation theory, at 500 eV and the k-point (¼, ¼, ¼). They were interpolated to 4×4×4 wavevectors, with the long-ranged forces of the Born charges. Those forces are left out in cells 1, 2, 3 and 5, where the filled and empty levels at that k-point, which may be a defect's, lie within 0.5 eV, and the levels there are smeared by 0.05 eV. A mode's diffusivity sums its couplings to the others by the heat flux, and we gave that sum's delta function a Gaussian's standard deviation of 1.9 meV, which is four spacings of the lower half of the modes. The modes have Bose–Einstein statistics, and the structure is frozen at every temperature. Anharmonicity, the long free paths of sound waves, any electrons' heat and a film's interfaces are left out.", "known_error": "It failed its check, and can read far too low. For 17 films of silicon nitride, silicon and carbon at room temperature, it gave a median 0.7 of the measured value, and 0.4 to 1.0 for eight in ten. It told them apart no better than one constant does. Hydrogenated silicon came out at a third of the measured value, and a bulk diamond-like carbon at under a tenth. Three carbon films read 0.8 to 1.5 at room temperature, and 0.4 to 0.9 at 100 K.", "numerical_tests": "In tests on ten networks' cells, more k-points moved the value at 300 K by 1% or less, and the Born charges' forces by up to 3%. Twice the atoms raised silicon's by 11%. VASP's force constants, with our own sum, agreed within about 1% in one cell.", "at_300_k_w_per_m_k": 0.852, "its_standard_error_over_the_cells": 0.02, "by_cell_at_300_k_w_per_m_k": {"1": 0.879, "2": 0.799, "3": 0.875, "4": 0.837, "5": 0.827, "6": 0.896}, "thermal_diffusivity_at_300_k_mm2_per_s": 0.426, "by_temperature_w_per_m_k": {"100 K": 0.367, "150 K": 0.552, "200 K": 0.685, "250 K": 0.782, "300 K": 0.852, "400 K": 0.945, "500 K": 1.0, "600 K": 1.04}}, "minimum_thermal_conductivity": {"method": "Cahill and Pohl's formula, for comparison, with the speeds of sound from Voigt's averages of VASP's r²SCAN+rVV10 elastic constants. For those a learned potential proposed how the ions follow a strain.", "known_error": "For 17 films, the value at 300 K was a median 0.75 of the measured one, and 0.55 to 1.5 for eight in ten. It told them apart no better than one constant does.", "longitudinal_and_transverse_speeds_km_per_s": [8.15, 4.64], "at_300_k_w_per_m_k": 1.7, "at_high_temperature_w_per_m_k": 2.4}, "thermodynamics": {"method": "Our harmonic sums over the same r²SCAN+rVV10 modes of our DFT code, at constant volume.", "known_error": "They weren't checked against measurements. They leave out anharmonicity, expansion, the glass transition and the configurational entropy.", "heat_capacity_j_per_g_k": {"100 K": 0.264, "150 K": 0.459, "200 K": 0.641, "250 K": 0.809, "300 K": 0.962, "400 K": 1.22, "500 K": 1.41, "600 K": 1.56}, "vibrational_entropy_at_300_k_j_per_k_and_mole_of_atoms": 8.01, "zero_point_energy_mev_per_atom": 198.0}, "vibrations": {"method": "Our sums over the same harmonic r²SCAN+rVV10 modes and Allen–Feldman diffusivities of our DFT code, with the cells pooled. A participation ratio is 1 where all atoms share a mode's energy equally.", "known_error": "They weren't checked against measurements. In four cells of various glasses, VASP's wavenumbers agreed within about 5 cm⁻¹ (root mean square). So small a cell describes the lowest band poorly, and overstates a localised mode's participation ratio.", "columns": ["per cent of the modes", "their mean diffusivity in mm²/s", "per cent of the conductivity at 300 K", "their mean participation ratio at Γ", "per cent of the infrared intensity at Γ, by the Born charges of cells 4 and 6"], "by_wavenumber_per_cm": {"0 to 200": [7.8, 0.797, 35.0, 0.3, 0.4], "200 to 400": [17.3, 0.5, 42.4, 0.36, 3.3], "400 to 600": [11.8, 0.337, 15.2, 0.28, 6.4], "600 to 800": [12.1, 0.147, 4.4, 0.22, 24.9], "800 to 1000": [13.6, 0.127, 2.7, 0.16, 47.2], "1000 to 1200": [9.1, 0.034, 0.3, 0.08, 8.2], "1200 to 1400": [7.1, 0.012, 0.0, 0.05, 1.3], "1400 to 1600": [6.6, 0.019, 0.0, 0.06, 1.2], "1600 to 1800": [0.6, 0.001, 0.0, 0.02, 0.2], "1800 to 2000": [0.1, 0.0, 0.0, 0.01, 0.0], "2200 to 2400": [0.2, 0.0, 0.0, 0.01, 0.3], "2400 to 2600": [0.1, 0.0, 0.0, 0.01, 0.0], "2600 to 2800": [0.1, 0.003, 0.0, 0.01, 1.4], "2800 to 3000": [1.6, 0.001, 0.0, 0.01, 1.2], "3000 to 3200": [9.6, 0.003, 0.0, 0.02, 2.0], "3200 to 3400": [0.8, 0.001, 0.0, 0.01, 0.7], "3400 to 3600": [1.4, 0.0, 0.0, 0.01, 1.0], "3600 to 3800": [0.1, 0.0, 0.0, 0.01, 0.3]}}, "notes_on_the_results": {"remarks": ["The cells together hold free molecules, which a real film might lose: 2 C2H6, 3 CH4."]}, "run_times": ["r²SCAN+rVV10 relaxation, perturbation theory and Allen–Feldman sums in our DFT code, 4 runs (140 to 143 atoms): 561 to 1,188 s each on 16 vCPUs (AMD EPYC).", "r²SCAN+rVV10 relaxation, perturbation theory with a field and Allen–Feldman sums in our DFT code, 2 runs (140 atoms): 1,188 to 1,237 s each on 16 vCPUs (Intel Xeon)."]}